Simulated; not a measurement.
{"formula": "C2H6Cl4STe", "space_group": "P2_1/c", "property": "relaxed structure and formation energy", "method": {"name": "r²SCAN+rVV10", "program": "dft", "known_error": "On molecular and organic crystals with hydrogen in our tests, none with a Hubbard U, it put 14 formation energies 0.1 eV per atom below their measured enthalpies, and made volumes 5% too small, on average. Its competing phases and elements may have used any of our builds. Put on one zero, their energies agreed within 0.13 meV per atom in nine of ten, but about one magnetic run in fifty ended in another state."}, "notes": ["The values with spin–orbit coupling rest on a further run, with no atom moved. All the others leave it out.", "The hull is built from a list of measured and predicted phases of these elements, in the same method. Most of those were relaxed by a learned potential and then loosely by DFT, which in a few left the potential's cell as it was.", "The formation energy leaves out zero-point energy, which matters with so much hydrogen.", "The cohesive energy is relative to free atoms, and not to free molecules.", "The groups are judged by their atoms' distances, and leave out bonds to metals.", "A label such as C1 counts that element's sites, in the structure's order.", "Our list of phases has no other structure of this formula, so none was compared.", "In a crystal of molecules, the gap in r²SCAN+rVV10 was typically 35 to 45% narrower than by G₀W₀ in our tests.", "With spin–orbit coupling a gap in r²SCAN+rVV10 is usually too narrow, so it needn't be nearer the real one than the gap without."], "structure": {"cell": {"a": 7.213, "b": 12.94, "c": 10.796, "beta": 115.56}, "sites": [["C", "4e", 0.1175, 0.1825, 0.0275], ["C", "4e", 0.1646, 0.1408, 0.2916], ["H", "4e", 0.0242, 0.7226, 0.4893], ["H", "4e", 0.0131, 0.1729, 0.2683], ["H", "4e", 0.1061, 0.1506, 0.931], ["H", "4e", 0.2048, 0.0832, 0.3727], ["H", "4e", 0.2485, 0.2345, 0.0727], ["H", "4e", 0.2803, 0.2014, 0.3206], ["Te", "4e", 0.459, 0.5014, 0.2961], ["S", "4e", 0.1445, 0.0752, 0.1395], ["Cl", "4e", 0.1163, 0.0801, 0.7027], ["Cl", "4e", 0.3308, 0.6341, 0.1279], ["Cl", "4e", 0.3904, 0.6357, 0.4781], ["Cl", "4e", 0.44, 0.6121, 0.8387]], "relaxed_in": "r²SCAN+rVV10", "before_relaxation": {"source": "a measured one from the Crystallography Open Database", "space_group": "P2_1/c", "cell": {"a": 7.338, "b": 12.998, "c": 10.85, "beta": 117.15}, "sites": [["C", "4e", 0.1092, 0.1812, 0.0268], ["C", "4e", 0.1629, 0.1405, 0.292], ["H", "4e", 0.0154, 0.719, 0.49], ["H", "4e", 0.0309, 0.1718, 0.2724], ["H", "4e", 0.0979, 0.1555, 0.9386], ["H", "4e", 0.2018, 0.0912, 0.3682], ["H", "4e", 0.2278, 0.2271, 0.0698], ["H", "4e", 0.2676, 0.1942, 0.3181], ["Te", "4e", 0.4664, 0.501, 0.2985], ["S", "4e", 0.1412, 0.0749, 0.1402], ["Cl", "4e", 0.1303, 0.0765, 0.7083], ["Cl", "4e", 0.336, 0.6258, 0.1226], ["Cl", "4e", 0.3933, 0.6374, 0.4737], ["Cl", "4e", 0.442, 0.6154, 0.8313]]}}, "values": {"formation_energy_eV_per_atom": -0.429, "energy_above_hull_meV_per_atom": 0, "cohesive_energy_eV_per_atom": 3.3, "band_gap_eV": 2.66, "gap_is_direct": false, "least_direct_gap_eV": 2.7, "density_g_per_cm3": 2.42, "volume_Å3_per_atom": 16.23, "magnetic_order": "none", "formation_energy_with_spin_orbit_eV_per_atom": -0.425, "band_gap_with_spin_orbit_eV": 2.48, "least_direct_gap_with_spin_orbit_eV": 2.52, "covalent_groups_of_non_metals_per_formula_unit": {"C2H6S": 1, "TeCl3": 1}, "dimensions_of_bonding": 0, "is_polar": false, "nearest_neighbours_Å": {"C–H": 1.09, "C–S": 1.8, "Te–Cl": 2.38}, "neighbours": {"C1 and C2": "3 H at 1.09 Å and 1 S at 1.80 Å", "H1, H2, H3, H4, H5 and H6": "1 C at 1.09 Å", "Te": "5 Cl (3 at 2.38 to 2.47 and 2 at 2.82 to 2.83 Å) and 1 S at 2.80 Å", "S": "2 C at 1.80 Å (101° apart) and 1 Te at 2.80 Å", "Cl1, Cl2 and Cl4": "1 Te at 2.38 to 2.47 Å", "Cl3": "2 Te at 2.82 and 2.83 Å (96° apart)"}, "lowest_mixture_of_other_formulas": [{"formula": "CH4", "space_group": "I-43m", "share_of_atoms": 0.536, "formation_energy_eV_per_atom": -0.258, "structure_is_from": "the Materials Project"}, {"formula": "TeCl4", "space_group": "C2/c", "share_of_atoms": 0.357, "formation_energy_eV_per_atom": -0.803, "structure_is_from": "the Materials Project"}, {"formula": "S", "share_of_atoms": 0.071}, {"formula": "C", "share_of_atoms": 0.036}], "energy_above_that_mixture_meV_per_atom": -4}, "measured": ["The calculation began from the structure of COD 7001322 (doi:10.1039/b902771h).", "Measured: volume 16.44 Å³/atom (120 K, diffraction)."], "notes_on_the_results": {"notes": ["DFT reaches this structure both by itself and after a learned potential has taken the relaxation's first steps. No distortion of lower symmetry was looked for, except any that an order of spins or orbitals brings, so the crystal may be unstable against one.", "Through its 1 S and 5 Cl, Te shares an edge with 1 Te. That count leaves out C.", "The strongest bonds, judged by their lengths, form separate C₄H₁₂Te₂S₂Cl₈ groups, and the shortest contact between those is H–Cl at 2.78 Å. Between atoms other than H it is S–S at 3.43 Å.", "The formation energy is relative to graphite, H₂ molecules, trigonal Te, orthorhombic S₈ and Cl₂ molecules.", "No moments survive from a start with parallel spins.", "The band gap is indirect, from a point near k = (0.22, 0, 0.26) to Γ. The least direct gap lies at Γ. Here k is in the reciprocal axes of the conventional cell."]}, "run_times": {"relaxation_and_ground_state": ["The learned potential PET-MAD, first guess at the structure, which DFT may not use (56 atoms): 29 s on 4 vCPUs (AMD EPYC).", "r²SCAN+rVV10 single point, 3 runs (56 atoms): from 9 s (8 k-points) to 24 s (12 k-points, spin-polarised) on 16 vCPUs (Intel Xeon), summing to 51 s.", "r²SCAN+rVV10 relaxation, 3 runs (56 atoms): from 29 s (8 k-points, 11 steps) to 44 s (40 k-points, 2 steps) on 16 vCPUs (Intel Xeon), summing to 1.9 min.", "r²SCAN+rVV10 single point with band energies, 3 runs (56 atoms, 12 k-points): from 15 s (bands at 20 k-points) to 81 s (bands at 49 k-points) on 16 vCPUs (Intel Xeon), summing to 2.0 min.", "r²SCAN+rVV10+SOC single point with band energies, 2 runs (56 atoms, 8 k-points): 30 s (with a search for the band edges over many further k-points) and 52 s (bands at 13 k-points) on 16 vCPUs (Intel Xeon).", "Together these used 1.7 vCPU-hours."]}}